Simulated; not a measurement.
{"subject": "Diffusion of one Mg adatom on bare cubic TaN(100), distorted", "series": ["Adatoms on bare cubic TaN(100), distorted, in which the adatom changes", "Mg adatoms on bare faces of compounds and semiconductors, in which the substrate changes"], "substrate": "The cell has Ta₄₈N₄₈ and one adatom, in 12.41 × 12.41 Å at 90°, and is 20.4 Å high. The slab was cut from the bulk crystal, with 3 atomic layers. The lowest is held at the bulk's places. The best arrangements from annealing with the learned potential PET-MAD-S were at most 0.01 eV lower in DFT. Its lattice constants are r²SCAN+rVV10's. Real cubic TaN has vacancies. This perfect, thin slab distorts, which in r²SCAN+rVV10 lifts one top N in four and lowers the energy by about 0.17 eV for each top Ta. That pattern is this cell's, not a measured one, and another functional or an adsorbate can change it. The clean slab was relaxed in each semilocal method, also from one random shake, which found nothing lower by over 0.02 eV.", "method": {"rev-vdW-DF2": "Plane-wave PAW in the DFT code, with a cutoff of 510 eV (the middle of a smooth one), 3 × 3 k-points centred on Γ, Gaussian smearing of 0.15 eV extrapolated to zero, and a dipole correction. Sites and saddles were run without spin, unless a test of each found a lower magnetic state. Each site and saddle is converged to 0.03 eV/Å on DFT's own forces, and each saddle's DFT curvature along its path is negative or nearly zero, unless a doubt says otherwise. Forces had an SCF tolerance of 1e-6 eV an atom, which is looser than the default. Each energy had the default, and the program's search for lower electronic states. In a magnetic slab that search keeps the order of the slab's moments.", "r²SCAN+rVV10": "Converged in the same way in the same cell, with a cutoff of 510 eV. Its points began at rev-vdW-DF2's, and it had no search of its own for other sites or paths.", "RPBE": "Converged in the same way in the same cell, with a cutoff of 510 eV. Its points began at rev-vdW-DF2's, and it had no search of its own for other sites or paths.", "search": "The learned potential PET-MAD-S v1.6.0 and then PET-OMat-S v1.0.0, corrected to this case's 107 rev-vdW-DF2 points, proposed the structures. From 21 unlike places it found 4 sites and traced 6 paths between sites. Exchange with the surface's atoms isn't covered. Every energy here is DFT's, but which sites a saddle joins, and the stability of each point in other directions, rest on that corrected potential.", "left_out": "The energies have no zero-point or thermal part, and no spin–orbit coupling. The cell is neutral, and the surface has no defects but those named."}, "known_errors": ["Against 87 measured barriers on flat faces, mostly of metals, r²SCAN+rVV10's median error is 26% (0.08 eV), more often too high than too low, which misses our mark of 20%. Between cases that share an adatom or a substrate and differ by over 0.1 eV, it has the right order in 169 of 186 pairs, with a mean error of 47% of the mean difference. The measurements have errors too, and those of different laboratories sometimes differ severalfold. Only 9 of them aren't on metals (Ge(001), Si(001), TiO2(110), graphene), and there the median error is 31% (0.09 eV), or 26% in PBEsol.", "Against 26 measured adsorption energies of metal atoms, nearly all on metals, r²SCAN+rVV10's median error is 26% (0.53 eV; always guessing the measured median gives 15%), and it binds too strongly in 21. That misses our mark of 10%.", "A harder search from other starts, begun on another potential, was made for 19 random cases of this sort (4 slower ones, on the less symmetric faces above all, had not ended, and may do worse). It changed 1 of 18 barriers by over 0.03 eV (+0.12 eV), and 3 more had a value in only one of the searches. Rearranged structures are only met by chance, and it met one over 0.1 eV below the usual search's lowest in 4 of those cases. In one its lowest site was 0.1 eV (3%) lower.", "Thicker or wider slabs of this sort weren't tried with an adatom."], "meanings": "An adsorption energy is from the clean slab and the free atom, and is negative where the atom binds. A barrier for hopping is the highest saddle on the lowest route that was found from the adatom's lowest site to a copy of it, less that site's energy. A structure counts as rearranged, and not as a site, if an atom of the slab has left its place, or if the adatom lies over 2 Å below where it would touch the slab from above (by covalent radii).", "doubts": ["Some of these results are doubtful; see the notes after them."], "energies_eV": {"barrier for hopping, in the easiest direction": {"rev-vdW-DF2": 0.262, "r²SCAN+rVV10": 0.379, "RPBE": 0.281}, "barrier for hopping, in any other direction": {"rev-vdW-DF2": 0.328, "r²SCAN+rVV10": 0.46, "RPBE": 0.349}, "adsorption energy": {"rev-vdW-DF2": -1.057, "r²SCAN+rVV10": -1.334, "RPBE": -0.704}}, "agreement_between_methods": ["The barrier for hopping spans 0.117 eV among these 3 methods, or 38% of their mean size.", "The adsorption energy spans 0.630 eV among these 3 methods, or 61% of their mean size.", "They agree on the sign of each energy that more than one of them gives."], "rates_per_second": {"about": "At 25, 100, 250 and 400 °C, for crossing one copy of that saddle from the site that its barrier counts from, by transition-state theory with no tunnelling or recrossing. Every method takes rev-vdW-DF2's prefactors, which treat the adatom alone, on a held slab, as a quantum harmonic oscillator. The prefactors haven't been checked against measurements, and an error of 0.1 eV in a barrier changes a rate 49-fold at 25 °C and 5.6-fold at 400 °C.", "hopping, in the easiest direction": {"prefactor": "4.0e12, 4.0e12, 3.9e12, 3.9e12 (from vibrations of 3.0, 3.4 and 6.7 THz at the site, and 3.7 and 4.7 THz across the saddle)", "rev-vdW-DF2": "1.5e8, 1.1e9, 1.2e10, 4.3e10", "r²SCAN+rVV10": "1.6e6, 3.0e7, 8.8e8, 5.7e9", "RPBE": "7.1e7, 6.3e8, 7.7e9, 3.1e10", "fastest_over_slowest": "95, 38, 13, 7.5"}, "hopping, in any other direction": {"prefactor": "4.0e12, 3.9e12, 3.9e12, 3.9e12 (from vibrations of 3.0, 3.4 and 6.7 THz at the site, and 3.8 and 4.7 THz across the saddle)", "rev-vdW-DF2": "1.1e7, 1.5e8, 2.7e9, 1.4e10", "r²SCAN+rVV10": "6.6e4, 2.4e6, 1.4e8, 1.4e9", "RPBE": "5.0e6, 7.6e7, 1.7e9, 9.4e9", "fastest_over_slowest": "1.7e2, 61, 19, 9.7"}}, "routes_in_rev-vdW-DF2": {"barrier for hopping, in the easiest direction": "On the corrected potential the route has 2 moves, of 3.1 and 3.1 Å, and advances by (0.0, 6.2) Å.", "barrier for hopping, in any other direction": "On the corrected potential the route has 6 moves, of 3.1, 3.0, 3.2, 3.1, 3.2 and 3.0 Å, and advances by (-12.4, 0.0) Å."}, "sites_and_saddles_in_rev-vdW-DF2": {"lowest site": {"nearest_neighbours_A": "1 N at 2.19, 4 Ta at 3.16", "height_over_the_clean_slab's_outermost_atom_A": 1.73, "most_displaced_atom_of_the_slab": "N, by 0.12 Å", "adatom's_Bader_charge_e": 0.7, "adatom's_Hirshfeld_moment_muB": 0.0, "change_in_the_work_function_eV": 0.07, "atoms_around_the_adatom_A": "Mg 0.00 0.00 0.00; N 0.04 0.00 -2.19; Ta 1.73 1.50 -2.17; Ta 1.73 -1.50 -2.17; Ta -1.58 -1.67 -2.17; Ta -1.59 1.67 -2.17; N -3.02 0.00 -1.94; N 3.27 0.00 -1.83; N 0.08 3.12 -2.09; N 0.08 -3.12 -2.09"}, "saddle of the hop in the easiest direction": {"energy_over_the_lowest_site_eV": 0.262, "nearest_neighbours_A": "1 N at 2.87, 1 N at 2.92, 1 Ta at 3.00, 1 Ta at 3.01", "height_over_the_clean_slab's_outermost_atom_A": 2.05, "most_displaced_atom_of_the_slab": "Ta, by 0.07 Å", "adatom's_Bader_charge_e": 0.57, "adatom's_Hirshfeld_moment_muB": 0.0, "change_in_the_work_function_eV": -0.1, "adatom's_rough_share_of_the_motion_along_the_path": 0.98, "atoms_around_the_adatom_A": "Mg 0.00 0.00 0.00; N -0.02 1.53 -2.43; N 0.00 -1.61 -2.43; Ta 1.67 0.04 -2.49; Ta -1.68 -0.13 -2.49; N 3.16 1.52 -2.07; N -3.09 1.51 -2.21; N 3.08 -1.60 -2.20; N -3.17 -1.61 -2.06"}, "saddle of the hop in another direction": {"energy_over_the_lowest_site_eV": 0.328, "nearest_neighbours_A": "1 N at 2.65, 2 Ta at 3.00", "height_over_the_clean_slab's_outermost_atom_A": 2.05, "most_displaced_atom_of_the_slab": "Ta, by 0.11 Å", "adatom's_Bader_charge_e": 0.59, "adatom's_Hirshfeld_moment_muB": 0.0, "change_in_the_work_function_eV": -0.08, "adatom's_rough_share_of_the_motion_along_the_path": 0.99, "atoms_around_the_adatom_A": "Mg 0.00 0.00 0.00; N -1.37 0.00 -2.26; Ta 0.14 1.65 -2.50; Ta 0.14 -1.65 -2.50; N 1.76 0.00 -2.44; N -1.33 -3.14 -2.02; N -1.33 3.14 -2.02; Ta -2.80 1.64 -2.53; Ta -2.80 -1.64 -2.53"}, "other site 1": {"energy_over_the_lowest_site_eV": 0.231, "nearest_neighbours_A": "1 N at 2.17, 2 Ta at 3.19, 2 Ta at 3.21", "height_over_the_clean_slab's_outermost_atom_A": 1.84, "most_displaced_atom_of_the_slab": "N, by 0.33 Å", "adatom's_Bader_charge_e": 0.67, "adatom's_Hirshfeld_moment_muB": 0.0, "change_in_the_work_function_eV": 0.06, "atoms_around_the_adatom_A": "Mg 0.00 0.00 0.00; N -0.03 0.00 -2.17; Ta 1.54 1.58 -2.30; Ta 1.54 -1.58 -2.30; Ta -1.50 1.67 -2.29; Ta -1.51 -1.67 -2.29; N 0.04 3.13 -1.92; N 0.04 -3.13 -1.92; N -3.10 0.00 -2.20; N 3.13 0.00 -2.20"}}, "clean_surface": {"work_function_eV": {"rev-vdW-DF2": 3.69, "r²SCAN+rVV10": 3.33, "RPBE": 3.24}, "top_layer's_d_band_centre_from_the_Fermi_level_eV": {"rev-vdW-DF2": {"Ta": 0.46}}, "largest_Hirshfeld_moment_of_an_atom_muB": {"rev-vdW-DF2": 0.0, "r²SCAN+rVV10": 0.34, "RPBE": 0.0}}, "free_atom": {"moment_muB": {"rev-vdW-DF2": 0.0, "r²SCAN+rVV10": 0.0, "RPBE": 0.0}}, "notes_on_the_results": {"doubts": ["For the other site 1, the program warned in r²SCAN+rVV10 that it couldn't confirm the electronic state as the lowest.", "The clean slab is magnetic in r²SCAN+rVV10 (up to 0.34 μB on an atom), but not in rev-vdW-DF2 and RPBE. That magnetism may be an error of the functional, which its values then carry."]}, "run_times": ["r²SCAN+rVV10 relaxation of a clean slab (96 atoms): 7,028 s on 16 vCPUs (AMD EPYC).", "rev-vdW-DF2 relaxation of a clean slab, 2 runs (96 atoms): 578 to 790 s each on 16 vCPUs (AMD EPYC).", "search for sites and paths on the learned potential PET-MAD-S v1.6.0 (97 atoms): 531 s on 8 vCPUs (AMD EPYC).", "rev-vdW-DF2 single points that steer the search in the DFT code, 13 runs (97 atoms): 158 to 999 s each on 16 vCPUs (AMD EPYC, AMD EPYC 9755, Intel Xeon, Intel Xeon Platinum 8488C).", "search for sites and paths on the learned potential PET-OMat-S v1.0.0, corrected to the DFT points so far (97 atoms): 233 s on 16 vCPUs (Intel Xeon).", "search for sites and paths on the learned potential PET-OMat-S v1.0.0, corrected to the DFT points so far, 4 runs (97 atoms): 266 to 605 s each on 8 vCPUs (AMD EPYC, Intel Xeon).", "rev-vdW-DF2 points that settle a minimum, and its search for lower states, in the DFT code, 4 runs (97 atoms): 1,083 to 3,627 s each on 16 vCPUs (AMD EPYC, Intel Xeon).", "rev-vdW-DF2 points that settle a saddle, and its search for lower states, in the DFT code, 6 runs (97 atoms): 845 to 5,612 s each on 16 vCPUs (AMD EPYC, Intel Xeon).", "rev-vdW-DF2 single point of a clean slab, with the search for lower states, in the DFT code (96 atoms): 542 s on 16 vCPUs (AMD EPYC).", "rev-vdW-DF2 states of a free atom in the DFT code (1 atoms): 17 s on 8 vCPUs (AMD EPYC).", "rev-vdW-DF2 single points for the adatom's vibrations in the DFT code, 3 runs (97 atoms): 605 to 1,039 s each on 16 vCPUs (Intel Xeon 6975P-C).", "r²SCAN+rVV10 single point of a clean slab, with the search for lower states, in the DFT code (96 atoms): 1,114 s on 32 vCPUs (AMD EPYC).", "r²SCAN+rVV10 states of a free atom in the DFT code (1 atoms): 47 s on 8 vCPUs (AMD EPYC).", "r²SCAN+rVV10 points that settle a minimum, and its search for lower states, in the DFT code, 3 runs (97 atoms): 2,133 to 10,864 s each on 32 vCPUs (AMD EPYC, Intel Xeon).", "r²SCAN+rVV10 points that settle a saddle, and its search for lower states, in the DFT code, 3 runs (97 atoms): 2,182 to 13,246 s each on 32 vCPUs (AMD EPYC, Intel Xeon).", "RPBE relaxation of a clean slab, 2 runs (96 atoms): 728 to 980 s each on 16 vCPUs (AMD EPYC).", "RPBE single point of a clean slab, with the search for lower states, in the DFT code (96 atoms): 894 s on 16 vCPUs (AMD EPYC).", "RPBE states of a free atom in the DFT code (1 atoms): 10 s on 8 vCPUs (AMD EPYC).", "RPBE points that settle a minimum, and its search for lower states, in the DFT code, 3 runs (97 atoms): 2,102 to 4,741 s each on 16 vCPUs (AMD EPYC, Intel Xeon).", "RPBE points that settle a saddle, and its search for lower states, in the DFT code, 3 runs (97 atoms): 4,221 to 6,714 s each on 16 vCPUs (Intel Xeon)."]}